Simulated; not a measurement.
{"formula": "AlCr2VO6", "space_group": "R3", "property": "electric field gradients and quadrupole couplings", "method": {"name": "r²SCAN+U (U = 1 eV on Cr and 1 eV on V)", "program": "dft", "known_error": "In our tests on 74 crystals, none a known magnet or with a U, 83 quadrupole couplings lay typically 10% from the measured ones, but small ones can be far off, and in four salts with nearly degenerate d orbitals Fe's Mössbauer splittings were mostly 1.6 to 3 times too large."}, "notes": ["The gradients are for atoms at rest. Vzz is the tensor's principal value of largest size. A coupling is the size of eQVzz/h, for the isotope's tabulated quadrupole moment Q (Stone, IAEA, INDC(NDS)-0833, 2021). A site's number counts its element's sites in the structure's order.", "The gradients are those of the magnetic state, whose order, uneven filling of the orbitals or slight distortion can give a site a gradient or an asymmetry that the structure's symmetry forbids. Where it makes a site's atoms differ, the largest is given. An NQR line leaves out the hyperfine field of that order, which would split it.", "The remaining notes are on the crystal's structure and ground state.", "In our tests on oxides, the gap in r²SCAN with a U missed measured ones by 0.5 eV on average, and was about as often too wide as too narrow.", "r²SCAN+U can choose the wrong magnetic order, or give one to a crystal that really has none."], "caution": "Some of these results are doubtful; see the notes after them.", "structure": {"cell": {"a": 4.936, "c": 13.55}, "sites": [["Al", "3a", 0, 0, 0], ["Cr", "3a", 0, 0, 0.1987], ["Cr", "3a", 0, 0, 0.6984], ["V", "3a", 0, 0, 0.4999], ["O", "9b", -0.0002, 0.7016, 0.0981], ["O", "9b", 0.0133, 0.3603, 0.2693]], "relaxed_in": "r²SCAN+U (U = 1 eV on Cr and 1 eV on V)", "starting_structure": "a calculated one from the Alexandria database"}, "values": {"sites": {"Al": {"Vzz_1e21_V_per_m2": 0.46, "asymmetry": 0.0, "Vzz_axis": "along c", "isotope": "27Al", "quadrupole_coupling_size_MHz": 1.63, "highest_NQR_line_MHz": 0.489}, "Cr1": {"Vzz_1e21_V_per_m2": -0.57, "asymmetry": 0.0, "isotope": "53Cr", "quadrupole_coupling_size_MHz": 2.08, "highest_NQR_line_MHz": 1.04}, "Cr2": {"Vzz_1e21_V_per_m2": 0.8, "asymmetry": 0.0, "isotope": "53Cr", "quadrupole_coupling_size_MHz": 2.91, "highest_NQR_line_MHz": 1.46}, "V": {"Vzz_1e21_V_per_m2": 8.17, "asymmetry": 0.0, "isotope": "51V", "quadrupole_coupling_size_MHz": 10.3, "highest_NQR_line_MHz": 2.2}, "O1": {"Vzz_1e21_V_per_m2": -3.85, "asymmetry": 0.88, "isotope": "17O", "quadrupole_coupling_size_MHz": 2.38, "highest_NQR_line_MHz": 0.642}, "O2": {"Vzz_1e21_V_per_m2": -4.22, "asymmetry": 0.55, "isotope": "17O", "quadrupole_coupling_size_MHz": 2.61, "highest_NQR_line_MHz": 0.745}}}, "ground_state": {"method": "r²SCAN+U", "program": "dft", "energy_above_hull_meV_per_atom": 17, "magnetic_order": "ferrimagnetic", "kind_of_order_is_decided_in_this_method": false}, "notes_on_the_results": {"notes": ["By Löwdin's projections, Al's p orbital along the axis of Vzz holds 0.45 electrons, and the two across it 0.45 each on average. These counts move charge from anions to cations, so they compare only between sites with like neighbours, and to about 0.03 electron. In our tests an imbalance of under 0.2 electron followed the gradient poorly.", "Where the asymmetry is near 1, Vzz's sign and axis say little.", "The remaining notes are on the crystal's structure and ground state.", "The magnetic order is undecided, since the lowest states are too close to rank with confidence.", "The gap depends on the order: in r²SCAN+U and on the same k-points, another state, with opposed spins and no net moment, has a gap that is 0.08 eV narrower.", "The electrons with a U may settle in several states, and this is the lowest that a search found in this cell."]}, "run_times": {"this_property": ["r²SCAN+U single point with electric field gradients (10 atoms, 8×8×8 k-mesh, spin-polarised): 20 s on 16 vCPUs (AMD EPYC).", "r²SCAN+U single point (10 atoms, 8×8×8 k-mesh, spin-polarised): 25 s on 16 vCPUs (AMD EPYC).", "Together these used 12 vCPU-minutes."]}}